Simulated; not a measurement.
{"material": "amorphous SiO₂/largely crystalline HfO₂ with an oxide layer of 75% Mg and 25% Ge", "family": "dipole layers between amorphous silica and largely crystalline hafnia", "design": {"dopant": "Ge", "codopant": "Mg", "share": 75}, "added_cations_1e14_per_cm2": {"Ge": 1.81, "Mg": 5.44}, "method": "Learned potentials made this structure. NEP89 quenched the two films, and PET-MAD relaxed them, and then, with every mass set to 25 u, melted the middle of the stack at 5000 K, held it at 3200 K for 4.5 ps, cooled it to 1400 K in 9 ps and then to 100 K, and relaxed it. r²SCAN at 500 eV (PAW, Γ point, dipole correction) then relaxed it for up to 12 steps, towards 0.12 eV/Å. Atoms tagged 0 stayed where the potentials put them, and those tagged 2 moved as one body. The undoped stacks' and crystalline oxides' values were calculated beforehand in the DFT code, with the same PAW files. A threshold shift is the vacuum step of a blank, which is the same stack with a layer of HfO₂, less this stack's.", "check_against_measurements": "This method missed its check: for six elements, differences between mean shifts were 0.32 V off, where 0.25 was allowed and predicting no change gives 0.44. That supports a large change's direction, and not its size. The other quantities are unchecked. No measured shift was compared for Ge.", "limits": "There is no silicon channel, gate metal or fixed charge, and the layer was put at the interface by hand. The potentials have no explicit long-range electrostatics. PET-MAD's energies favour large dipoles more than r²SCAN's do, so it probably exaggerates differences between layers. The slab's free faces can set its gap. The melt's height is fixed by an assumed volume for each oxide, which the added thickness mostly repeats.", "note": "This is one small glass. Its step scatters from glass to glass by 0.6 to 1.2 V, depending on the layer, so only the mean of many is a prediction. A state's shares are as the DFT code divides it among the atoms, and another division would give other shares.", "zero_of_the_shifts": "The blank only adds HfO₂ to HfO₂, which should shift nothing, yet its vacuum step lies 0.26 ± 0.05 V from that of the stack with no layer, for an unknown cause. So the zero of these shifts is unsure by about that much, and those from the blank were mostly more negative than the measured ones.", "threshold_shift_of_all_cells_V": {"mean": -0.305, "standard_error": 0.086, "cells": 127, "mean_from_the_stack_with_no_layer": -0.042}, "r2SCAN": {"vacuum_step_hafnia_less_silica_eV": -0.688, "slab_gap_eV": 4.249, "highest_filled_state_shares": {"O": 0.95, "Si": 0.0, "Hf": 0.04, "Mg": 0.01, "Ge": 0.0}, "lowest_empty_state_shares": {"O": 0.62, "Si": 0.12, "Hf": 0.08, "Mg": 0.11, "Ge": 0.07}, "threshold_shift_V": -0.897, "largest_force_left_eV_per_angstrom": 0.07, "dopants": {"Ge": {"effective_coordination_number": 4.26, "oxygen_bond_angstrom": 1.78, "share_of_its_oxygens_on_Si": 0.44, "share_of_its_oxygens_on_Hf": 0.44}, "Mg": {"effective_coordination_number": 4.16, "oxygen_bond_angstrom": 2.038, "share_of_its_oxygens_on_Si": 0.68, "share_of_its_oxygens_on_Hf": 0.41}}, "Si_O_Si_bridges": 40, "oxygens_on_one_Si": 15, "O_O_bonds": 0}, "structure_from_the_learned_potentials": {"cell_angstrom": [10.5, 10.5, 28.0], "elements": "O O Si O O O O Si O O O Si O O O Si O Si Si O O O O O O O Si O Si Si O O O Si O O Si O Si O Si O O O O Si O O Si O Si O O O O Si O O Si O O Si Si O O Si Si O Si Si O O O Hf O Hf O Hf Hf Hf Hf Hf O O O O O Hf O O O O O O O Hf O Hf O Hf O Hf O O Hf O Hf O Hf O O O Hf O O O O Hf O O O O O Hf O Hf Hf O O O Hf O Hf O O O O Hf O Hf O O O O O O Mg O O O O Mg Ge O Mg Mg Ge O O Mg O Mg", "tags": "011101100111100111110100110110010101000001100110000011000111101100001101111222121222221211121211222122211122121111222122121211211211111122222121111111111111111111", "positions_angstrom": [[8.967, 6.445, 8.192], [0.709, 2.337, 12.542], [1.822, 6.12, 12.845], [4.757, 6.846, 9.745], [9.405, 0.626, 8.078], [5.459, 5.094, 11.492], [9.303, 5.194, 10.422], [9.169, 3.607, 6.323], [5.308, 5.463, 5.364], [5.608, 3.022, 13.643], [8.796, 10.293, 10.684], [8.777, 6.531, 11.369], [5.245, 7.6, 12.266], [7.286, 8.563, 7.956], [1.901, 3.538, 7.605], [2.332, 10.086, 11.117], [9.901, 7.744, 11.578], [2.064, 4.344, 8.99], [8.665, 1.007, 9.464], [2.824, 9.502, 9.711], [4.008, 9.13, 7.445], [3.672, 4.625, 9.11], [6.119, 5.39, 7.797], [0.86, 5.498, 8.865], [5.761, 9.698, 10.779], [8.234, 2.818, 13.174], [3.455, 10.267, 8.44], [7.466, 4.375, 15.23], [5.914, 9.051, 12.273], [6.698, 5.622, 6.245], [3.082, 10.198, 5.283], [2.64, 1.173, 11.178], [2.336, 0.606, 7.616], [9.946, 9.11, 10.686], [7.866, 4.524, 5.898], [8.984, 2.232, 10.444], [9.377, 0.523, 6.451], [7.292, 7.122, 5.889], [1.704, 3.716, 6.002], [3.676, 7.601, 5.149], [1.979, 0.696, 6.021], [3.057, 9.364, 12.346], [8.464, 5.81, 12.747], [3.804, 6.419, 7.329], [4.608, 0.813, 8.963], [4.028, 2.739, 14.087], [7.12, 0.82, 9.007], [8.884, 2.026, 5.999], [8.414, 7.812, 8.866], [9.402, 3.874, 7.908], [4.685, 5.792, 8.52], [0.396, 0.261, 5.874], [1.752, 3.471, 10.338], [0.77, 5.008, 12.536], [2.661, 4.949, 5.439], [9.754, 5.168, 8.813], [0.123, 4.007, 5.641], [3.593, 3.628, 15.301], [7.146, 3.07, 14.358], [3.04, 6.241, 11.796], [7.778, 7.314, 10.302], [7.172, 8.71, 6.322], [2.053, 2.601, 11.661], [6.115, 1.68, 11.195], [8.358, 9.813, 5.953], [4.127, 9.036, 5.828], [3.829, 6.07, 5.746], [2.122, 2.226, 5.446], [4.641, 6.422, 11.337], [5.857, 0.627, 9.997], [5.762, 9.239, 5.656], [9.799, 8.631, 9.139], [7.142, 4.431, 19.103], [7.074, 3.375, 17.283], [3.751, 1.185, 14.448], [3.749, 9.45, 21.316], [0.248, 5.569, 22.796], [1.996, 1.614, 22.419], [3.91, 8.74, 17.263], [7.245, 4.206, 21.326], [5.514, 6.005, 18.697], [1.998, 6.866, 22.424], [8.987, 5.616, 20.844], [7.249, 8.014, 22.851], [8.985, 0.366, 20.833], [0.247, 8.012, 22.847], [3.674, 8.837, 15.249], [0.247, 4.203, 21.322], [5.451, 10.129, 17.048], [3.787, 10.002, 19.047], [7.202, 9.658, 19.153], [5.5, 8.336, 21.035], [7.51, 8.93, 12.618], [1.996, 5.615, 20.841], [0.294, 4.376, 19.237], [0.247, 1.191, 14.137], [7.245, 2.761, 22.849], [7.247, 9.452, 21.316], [8.994, 3.09, 21.032], [9.0, 5.719, 18.599], [8.996, 8.336, 21.032], [0.246, 9.451, 21.318], [7.242, 0.319, 22.79], [3.463, 7.105, 18.48], [7.491, 8.254, 17.313], [0.237, 9.661, 19.297], [8.993, 1.616, 22.418], [5.495, 3.09, 21.035], [1.796, 0.258, 18.622], [5.498, 5.618, 20.843], [5.2, 2.312, 17.829], [1.948, 9.424, 17.145], [0.467, 3.189, 17.458], [6.96, 1.921, 15.511], [3.748, 0.316, 22.789], [1.999, 3.087, 21.03], [0.247, 2.759, 22.842], [9.035, 0.232, 18.701], [5.494, 0.367, 20.831], [3.748, 8.011, 22.847], [7.371, 6.962, 18.983], [1.997, 8.336, 21.032], [8.968, 9.623, 17.131], [5.499, 6.865, 22.429], [5.574, 7.512, 17.266], [3.705, 3.59, 17.34], [5.495, 1.612, 22.419], [9.664, 7.947, 14.544], [3.759, 4.571, 19.175], [0.239, 0.319, 22.789], [5.732, 0.626, 18.732], [0.057, 1.526, 18.459], [1.836, 5.93, 18.798], [7.548, 1.639, 18.36], [1.892, 4.688, 17.191], [0.225, 2.352, 15.63], [7.244, 5.569, 22.806], [8.996, 6.867, 22.428], [3.744, 2.759, 22.849], [3.747, 4.203, 21.323], [1.994, 0.364, 20.836], [5.484, 4.736, 17.144], [3.747, 5.569, 22.798], [0.159, 6.855, 18.501], [1.795, 7.012, 14.109], [9.04, 0.225, 13.729], [9.613, 3.911, 12.026], [7.165, 8.996, 15.305], [3.327, 3.141, 12.6], [8.468, 6.61, 16.733], [2.391, 2.084, 17.791], [1.079, 8.442, 15.235], [8.442, 9.077, 14.13], [1.532, 10.223, 14.327], [6.042, 0.134, 15.265], [8.545, 6.06, 14.796], [3.416, 9.97, 13.967], [9.071, 3.996, 17.366], [0.738, 9.902, 11.187], [8.058, 1.236, 12.022], [5.301, 10.013, 13.456], [5.299, 3.306, 11.695]]}, "structure_after_r2SCAN": {"cell_angstrom": [10.5, 10.5, 28.0], "elements": "O O Si O O O O Si O O O Si O O O Si O Si Si O O O O O O O Si O Si Si O O O Si O O Si O Si O Si O O O O Si O O Si O Si O O O O Si O O Si O O Si Si O O Si Si O Si Si O O O Hf O Hf O Hf Hf Hf Hf Hf O O O O O Hf O O O O O O O Hf O Hf O Hf O Hf O O Hf O Hf O Hf O O O Hf O O O O Hf O O O O O Hf O Hf Hf O O O Hf O Hf O O O O Hf O Hf O O O O O O Mg O O O O Mg Ge O Mg Mg Ge O O Mg O Mg", "tags": "011101100111100111110100110110010101000001100110000011000111101100001101111222121222221211121211222122211122121111222122121211211211111122222121111111111111111111", "positions_angstrom": [[8.967, 6.445, 8.192], [0.673, 2.389, 12.472], [1.83, 6.166, 12.838], [4.73, 6.867, 9.723], [9.405, 0.626, 8.078], [5.5, 5.136, 11.443], [9.309, 5.216, 10.418], [9.169, 3.607, 6.323], [5.308, 5.463, 5.364], [5.586, 3.123, 13.521], [8.75, 10.318, 10.651], [8.781, 6.563, 11.353], [5.208, 7.64, 12.242], [7.286, 8.563, 7.956], [1.901, 3.538, 7.605], [2.288, 10.101, 11.069], [9.9, 7.775, 11.542], [2.062, 4.357, 8.976], [8.65, 1.034, 9.439], [2.798, 9.488, 9.683], [4.008, 9.13, 7.445], [3.676, 4.619, 9.106], [6.119, 5.39, 7.797], [0.86, 5.498, 8.865], [5.787, 9.682, 10.704], [8.227, 2.912, 13.11], [3.455, 10.267, 8.44], [7.364, 4.514, 15.111], [5.912, 9.071, 12.215], [6.698, 5.622, 6.245], [3.082, 10.198, 5.283], [2.606, 1.184, 11.117], [2.336, 0.606, 7.616], [9.905, 9.146, 10.66], [7.866, 4.524, 5.898], [8.971, 2.265, 10.402], [9.377, 0.523, 6.451], [7.292, 7.122, 5.889], [1.704, 3.716, 6.002], [3.676, 7.601, 5.149], [1.979, 0.696, 6.021], [3.002, 9.381, 12.297], [8.479, 5.853, 12.734], [3.804, 6.419, 7.329], [4.608, 0.813, 8.963], [4.017, 2.83, 13.972], [7.112, 0.861, 8.957], [8.884, 2.026, 5.999], [8.414, 7.812, 8.866], [9.402, 3.874, 7.908], [4.685, 5.792, 8.52], [0.396, 0.261, 5.874], [1.714, 3.475, 10.289], [0.783, 5.055, 12.525], [2.661, 4.949, 5.439], [9.754, 5.168, 8.813], [0.123, 4.007, 5.641], [3.513, 3.761, 15.124], [7.107, 3.189, 14.255], [3.053, 6.244, 11.79], [7.768, 7.314, 10.288], [7.172, 8.71, 6.322], [2.023, 2.608, 11.598], [6.111, 1.681, 11.161], [8.358, 9.813, 5.953], [4.127, 9.036, 5.828], [3.829, 6.07, 5.746], [2.122, 2.226, 5.446], [4.644, 6.447, 11.318], [5.87, 0.623, 9.962], [5.762, 9.239, 5.656], [9.786, 8.648, 9.118], [7.003, 4.629, 18.943], [6.943, 3.567, 17.144], [3.805, 1.276, 14.382], [3.605, 9.66, 21.145], [0.103, 5.779, 22.625], [1.852, 1.823, 22.248], [3.802, 8.927, 17.15], [7.1, 4.416, 21.155], [5.378, 6.189, 18.538], [1.853, 7.076, 22.253], [8.843, 5.826, 20.673], [7.105, 8.224, 22.68], [8.841, 0.575, 20.662], [0.103, 8.221, 22.675], [3.594, 8.946, 15.145], [0.102, 4.413, 21.15], [5.367, 10.293, 16.907], [3.654, 10.213, 18.883], [7.076, 9.854, 18.992], [5.356, 8.545, 20.864], [7.499, 8.91, 12.558], [1.852, 5.825, 20.669], [0.174, 4.576, 19.066], [0.151, 1.295, 14.064], [7.1, 2.971, 22.677], [7.102, 9.662, 21.145], [8.849, 3.299, 20.861], [8.874, 5.921, 18.449], [8.852, 8.546, 20.861], [0.101, 9.661, 21.146], [7.097, 0.529, 22.619], [3.336, 7.296, 18.344], [7.344, 8.459, 17.206], [0.096, 9.874, 19.12], [8.848, 1.825, 22.247], [5.351, 3.299, 20.863], [1.656, 0.461, 18.454], [5.354, 5.828, 20.671], [5.064, 2.492, 17.641], [1.831, 9.615, 16.987], [0.339, 3.397, 17.292], [6.914, 2.048, 15.405], [3.604, 0.526, 22.618], [1.854, 3.296, 20.858], [0.103, 2.969, 22.67], [8.904, 0.443, 18.532], [5.35, 0.576, 20.659], [3.603, 8.22, 22.675], [7.238, 7.157, 18.857], [1.853, 8.546, 20.861], [8.805, 9.855, 16.947], [5.354, 7.075, 22.258], [5.448, 7.694, 17.133], [3.573, 3.777, 17.168], [5.35, 1.822, 22.248], [9.64, 8.085, 14.49], [3.616, 4.756, 19.003], [0.094, 0.528, 22.618], [5.606, 0.83, 18.571], [-0.077, 1.722, 18.261], [1.705, 6.115, 18.625], [7.407, 1.845, 18.233], [1.771, 4.886, 17.004], [0.112, 2.556, 15.466], [7.099, 5.779, 22.635], [8.851, 7.076, 22.257], [3.599, 2.968, 22.677], [3.603, 4.412, 21.152], [1.85, 0.573, 20.665], [5.349, 4.93, 16.981], [3.602, 5.778, 22.627], [0.036, 7.056, 18.349], [1.754, 7.119, 14.053], [8.946, 0.326, 13.644], [9.632, 3.989, 12.049], [7.053, 9.098, 15.181], [3.318, 3.16, 12.477], [8.326, 6.797, 16.62], [2.255, 2.283, 17.618], [1.054, 8.591, 15.143], [8.387, 9.172, 14.075], [1.508, 10.401, 14.211], [5.988, 0.283, 15.134], [8.474, 6.187, 14.736], [3.393, 10.084, 13.865], [8.946, 4.19, 17.22], [0.694, 9.955, 11.126], [8.024, 1.325, 11.975], [5.273, 10.088, 13.333], [5.28, 3.338, 11.558]]}, "run_times": ["melt and quench of 2 cells with the learned potential PET-MAD, 64 runs (162 atoms): 1,965 to 5,062 s each on 4 vCPUs (AMD EPYC, Intel Xeon).", "r²SCAN relaxation, 128 runs (162 atoms): 95 to 1,274 s each on 16 vCPUs (AMD EPYC, Intel Xeon).", "HSE06 single point, 3 runs (162 atoms): 422 to 584 s each on 16 vCPUs (AMD EPYC)."]}